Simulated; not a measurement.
{"formula": "ZnNi2O3(O2)", "space_group": "Pmmn", "property": "Bader charges", "method": {"name": "r²SCAN+U+rVV10 (U = 2.4 eV on Ni), with Bader's analysis of the density", "program": "our DFT code", "known_error": "In our tests on over 100 crystals, our DFT code's and VASP's mean charges of an element differed by 0.01 e in the median, and by about 0.3 e at most, in perchlorates, where our DFT code's match a calculation with all the electrons."}, "notes": ["Sites are numbered by element in the order of the structure's list, and are given only where an element's atoms differ by 0.05 e or more.", "A Bader charge is not an oxidation state: in a salt it's usually smaller, and in an alloy it also counts how the atoms share the space.", "Our own script averages the atoms' charges, and gives any maximum of the density on a bond between two like atoms of a non-metal or metalloid to those atoms.", "Electrons between the atoms, as in an electride, count as an atom's unless the density has a maximum there.", "The remaining notes are on the crystal's structure and ground state.", "r²SCAN+U+rVV10 can choose the wrong magnetic order, or give one to a crystal that really has none."], "caution": "The crystal's structure or ground state is in some doubt; see the notes after the results.", "values": {"mean_charges_e": {"Zn": 1.37, "Ni": 1.36, "O": -0.82}, "charges_of_unlike_sites_e": {"O1": -1.13, "O2": -1.14, "O3": -0.34}, "mean_basin_volumes_Å3": {"Zn": 12.6, "Ni": 9.7, "O": 14.1}}, "structure": {"origin_choice": 2, "cell": {"a": 3.778, "b": 10.46, "c": 5.573}, "sites": [["Zn", "2a", 0.25, 0.25, 0.2717], ["Ni", "4e", 0.25, 0.5974, 0.9827], ["O", "2b", 0.25, 0.75, 0.788], ["O", "4e", 0.25, 0.0793, 0.0831], ["O", "4e", 0.25, 0.6869, 0.2949]], "relaxed_in": "r²SCAN+U+rVV10 (U = 2.4 eV on Ni)", "starting_structure": "a calculated one from the Alexandria database"}, "ground_state": {"method": "r²SCAN+U+rVV10", "program": "our DFT code", "energy_above_hull_meV_per_atom": 325, "magnetic_order": "antiferromagnetic", "kind_of_order_is_decided_in_this_method": false}, "notes_on_the_results": {"notes": ["The basins leave out 7% of the cell, where the density is under 0.001 electrons per bohr³.", "The remaining notes are on the crystal's structure and ground state.", "The magnetic order is undecided, since the lowest states are too close to rank with confidence.", "The crystal's O₂ or O₃ groups have unpaired electrons, which r²SCAN+U+rVV10 spreads into a band. The superoxides of K, Rb and Cs are really insulators (Kováčik et al., 2012, arXiv:1206.1423), and this crystal may well be one too."]}, "run_times": {"this_property": ["Our DFT code, r²SCAN+U+rVV10 single point with Bader charges (32 atoms, 224 k-points, spin-polarised): 82 s on 16 vCPUs (AMD EPYC)."]}}